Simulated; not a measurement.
{"formula": "Ti3Fe8Pt", "space_group": "P3m1", "property": "orbital make-up of the electronic states", "method": {"name": "r²SCAN, with Löwdin's projections of the states", "program": "our DFT code", "known_error": "In our tests on 61 crystals, our DFT code and VASP agreed within 0.05 eV on a centre and 1 point on a share nine times in ten, but another choice of orbitals often changes a share by 10 to 60% of itself, and typically moves a centre by 0.1 eV, or by 0.3 for an early metal's d and 0.7 for a metal's p."}, "notes": ["Our DFT code projects the states on free atoms' orbitals, made orthogonal by Löwdin's method, and our own script averages over energy, so counts and shares are approximate.", "A shell's centre is the mean energy of the middle 80% of its filled states, over all its element's atoms, and its marks are the means around their 10% and 90% points. Its count includes its share of the bonds, so a formally empty shell has one too.", "Energies are from the Fermi level, and states are counted down to −12 eV, or −17 for Ti 3d. A shell may have gaps between its marks, so its centre is a mean and needn't be a level. Weight in a distant band can pull a mark far out, and the centre too.", "Densities of states are of both spins, and are converged to about 5%, except beside narrow peaks and in dips. Those at the Fermi level are averaged over about 0.1 eV, so beside a steep edge they take in its tail.", "The rest of the states lies in shells that aren't named, such as most elements' outer s, or in no orbital, as between the atoms. Most metals' empty p shells aren't projected on, so their neighbours' counts and shares take in part of that weight.", "These states are calculated without spin–orbit coupling, which would split Pt 5d.", "The remaining notes are on the crystal's structure and ground state.", "r²SCAN puts the magnetic metals Cr, Fe and Co too low in energy beside many of their compounds, so one that has been made can seem unstable, most of all where that element is among its competing phases.", "r²SCAN can give a metal moments that are too large, or that the real one lacks, and can choose the wrong order."], "structure": {"cell": {"a": 4.822, "c": 7.836}, "sites": [["Ti", "1a", 0, 0, 0], ["Ti", "1a", 0, 0, 0.3906], ["Ti", "1b", "1/3", "2/3", 0.5284], ["Fe", "1c", "2/3", "1/3", 0.4496], ["Fe", "1c", "2/3", "1/3", 0.9508], ["Fe", "3d", 0.4975, 0.5025, 0.2014], ["Fe", "3d", 0.8355, 0.1645, 0.6995], ["Pt", "1b", "1/3", "2/3", 0.8953]], "relaxed_in": "r²SCAN", "starting_structure": "a calculated one, made by putting other elements into a structure from the Materials Project or the Crystallography Open Database and relaxing it with the learned potential PET-OMat"}, "values": {"filled_shells": {"Ti 3d": {"electrons_per_atom": 2.9, "centre_eV": -2.08, "lower_mark_eV": -4.4, "upper_mark_eV": -0.5}, "Fe 3d": {"electrons_per_atom": 6.8, "centre_eV": -2.64, "lower_mark_eV": -4.6, "upper_mark_eV": -1.0}, "Pt 5d": {"electrons_per_atom": 9.0, "centre_eV": -3.86, "lower_mark_eV": -5.2, "upper_mark_eV": -1.7}}, "states_at_the_fermi_level_per_eV_per_atom": 0.74, "mean_states_per_eV_per_atom_in_ranges_from_the_fermi_level": {"−1.5 to 0 eV": 1.02, "−0.3 to 0 eV": 0.69, "0 to 0.3 eV": 0.75, "0 to 1.5 eV": 0.94}, "shares_at_the_fermi_level_percent": {"Fe 3d": 53, "Ti 3d": 27, "Pt 5d": 5, "the rest": 15}, "states_at_the_fermi_level_per_eV_per_atom_of_its_element": {"Ti 3d": 0.79, "Fe 3d": 0.59, "Pt 5d": 0.44}}, "ground_state": {"method": "r²SCAN", "program": "our DFT code", "energy_above_hull_meV_per_atom": 55, "magnetic_order": "ferrimagnetic"}, "notes_on_the_results": {"notes": ["Within 1.5 eV of the Fermi level the density of states, per eV and atom and averaged over about 0.1 eV, is highest (2.02) at −1.30 eV. Within 1.5 eV of the Fermi level it is lowest (0.52) at −0.50 eV."]}, "run_times": {"this_property": ["Our DFT code, r²SCAN single point with density of states (12 atoms, 405 k-points, 2,304-point k-mesh for the density of states, spin-polarised): 86 s on 16 vCPUs (AMD EPYC)."]}}